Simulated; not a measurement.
{"formula": "LiTiON", "space_group": "Pmmn", "property": "band gap", "method": {"name": "HSE06, without phonons or spin–orbit coupling, but for the values that name the coupling", "program": "dft", "known_error": "In our tests on 25 oxides of early transition metals to which it gave 2 to 4 eV, HSE06 missed the measured gap, mostly an edge of absorption, by 0.4 eV on average, and was usually too wide."}, "values": {"band_gap_eV": 2.23, "gap_type": "direct", "valence_top_at": "Γ", "conduction_bottom_at": "Γ", "least_direct_gap_eV": 2.23, "band_gap_with_spin_orbit_eV": 2.23}, "structure": {"origin_choice": 2, "cell": {"a": 2.962, "b": 4.059, "c": 6.042}, "sites": [["Li", "2a", 0.25, 0.25, 0.1104], ["Ti", "2a", 0.25, 0.25, 0.6338], ["O", "2b", 0.25, 0.75, 0.1461], ["N", "2b", 0.25, 0.75, 0.6014]], "relaxed_in": "r²SCAN", "starting_structure": "a calculated one, made by putting other elements into a structure from the Materials Project or the Crystallography Open Database and relaxing it with the learned potential PET-OMat"}, "ground_state": {"method": "r²SCAN", "program": "dft", "energy_above_hull_meV_per_atom": 12, "band_gap_eV": 1.41, "magnetic_order": "none"}, "notes_on_the_results": {"notes": ["Spin–orbit coupling doesn't change the gap in r²SCAN on this structure, and so is taken not to change HSE06's.", "The remaining notes are on the crystal's structure and ground state.", "The crystal lies 12 meV per atom above another structure of this formula, one from our own calculations in space group Pmmn too but 22% larger in volume."]}, "run_times": {"this_property": ["HSE06 single point with band energies (8 atoms, 315 k-points, bands at 5 k-points): 16 s on 16 vCPUs (Intel Xeon).", "r²SCAN+SOC single point with band energies (8 atoms, 120 k-points, with a search for the band edges over many further k-points): 7 s on 16 vCPUs (Intel Xeon).", "Together these used 6.1 vCPU-minutes.", "Of these, the runs added for a study of the band edges with spin–orbit coupling (methods run: r²SCAN+SOC) used 1.9 vCPU-minutes.", "A calculation may also rest on runs that weren't added for it."]}}